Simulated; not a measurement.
{"formula": "Ni2Al2Si", "space_group": "Pmmn", "property": "orbital make-up of the electronic states", "method": {"name": "r²SCAN, with Löwdin's projections of the states", "program": "our DFT code", "known_error": "In our tests on 61 crystals, our DFT code and VASP agreed within 0.05 eV on a centre and 1 point on a share nine times in ten, but another choice of orbitals often changes a share by 10 to 60% of itself, and typically moves a centre by 0.1 eV, or by 0.3 for an early metal's d and 0.7 for a metal's p."}, "notes": ["Our DFT code projects the states on free atoms' orbitals, made orthogonal by Löwdin's method, and our own script averages over energy, so counts and shares are approximate.", "A shell's centre is the mean energy of the middle 80% of its filled states, over all its element's atoms, and its marks are the means around their 10% and 90% points. Its count includes its share of the bonds, so a formally empty shell has one too.", "Energies are from the Fermi level, and states are counted down to −12 eV, or −17 for Al 3p and Si 3p. A shell may have gaps between its marks, so its centre is a mean and needn't be a level. Weight in a distant band can pull a mark far out, and the centre too.", "Densities of states are of both spins, and are converged to about 5%, except beside narrow peaks and in dips. Those at the Fermi level are averaged over about 0.1 eV, so beside a steep edge they take in its tail.", "The rest of the states lies in shells that aren't named, such as most elements' outer s, or in no orbital, as between the atoms. Most metals' empty p shells aren't projected on, so their neighbours' counts and shares take in part of that weight."], "values": {"filled_shells": {"Ni 3d": {"electrons_per_atom": 8.9, "centre_eV": -2.71, "lower_mark_eV": -4.5, "upper_mark_eV": -1.3}, "Al 3p": {"electrons_per_atom": 2.2, "centre_eV": -4.23, "lower_mark_eV": -9.4, "upper_mark_eV": -0.9}, "Si 3p": {"electrons_per_atom": 3.0, "centre_eV": -4.72, "lower_mark_eV": -8.0, "upper_mark_eV": -1.1}}, "states_at_the_fermi_level_per_eV_per_atom": 0.3, "mean_states_per_eV_per_atom_in_ranges_from_the_fermi_level": {"−1.5 to 0 eV": 0.48, "−0.3 to 0 eV": 0.32, "0 to 0.3 eV": 0.28, "0 to 1.5 eV": 0.19}, "shares_at_the_fermi_level_percent": {"Ni 3d": 40, "Al 3p": 28, "Si 3p": 17, "the rest": 16}, "states_at_the_fermi_level_per_eV_per_atom_of_its_element": {"Ni 3d": 0.3, "Al 3p": 0.21, "Si 3p": 0.25}}, "structure": {"origin_choice": 2, "cell": {"a": 3.907, "b": 3.992, "c": 8.348}, "sites": [["Ni", "2a", 0.25, 0.25, 0.0064], ["Ni", "2a", 0.25, 0.25, 0.3237], ["Al", "2b", 0.25, 0.75, 0.1765], ["Al", "2b", 0.25, 0.75, 0.5037], ["Si", "2b", 0.25, 0.75, 0.8289]], "relaxed_in": "r²SCAN", "starting_structure": "a calculated one from the Alexandria database"}, "ground_state": {"method": "r²SCAN", "program": "our DFT code", "energy_above_hull_meV_per_atom": 57, "magnetic_order": "none"}, "notes_on_the_results": {"notes": ["Within 1.5 eV of the Fermi level the density of states, per eV and atom and averaged over about 0.1 eV, is highest (0.64) at −1.20 eV. Within 1.5 eV of the Fermi level it is lowest (0.15) at +1.05 eV.", "The remaining notes are on the crystal's structure and ground state.", "The crystal lies 57 meV per atom above another structure of this formula, one from our own calculations in space group P3m1."]}, "run_times": {"this_property": ["Our DFT code, r²SCAN single point with density of states (10 atoms, 405 k-points, 2,312-point k-mesh for the density of states): 31 s on 16 vCPUs (Intel Xeon)."]}}